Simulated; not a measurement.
{"formula": "SrMgAu2Ge", "space_group": "Imm2", "property": "Mössbauer parameters", "of": {"nucleus": "197Au"}, "method": {"name": "r²SCAN", "program": "dft", "known_error": "Those of linear gold(I) were 11 to 38% too small, and those of square-planar gold(III) up to 1.9 mm/s off, most of all where the measured one is near zero."}, "notes": ["Spin–orbit coupling is left out, which can move the gradients at and beside Au. In our tests it moved some heavy elements' by next to nothing, and Bi's in Bi₂Se₃ by over half.", "The line was fitted to shifts from −1.47 to +2.45 mm/s, so one outside that range may be further off."], "values": {"sites": {"Au1": {"isomer_shift_mm_per_s": null, "quadrupole_splitting_mm_per_s": 2.84, "Vzz_1e21_V_per_m2": 24.5, "asymmetry": 0.77, "Vzz_axis": "along a"}, "Au2": {"isomer_shift_mm_per_s": null, "quadrupole_splitting_mm_per_s": -0.37, "Vzz_1e21_V_per_m2": -3.44, "asymmetry": 0.4, "Vzz_axis": "along c"}}}, "structure": {"cell": {"a": 4.161, "b": 4.473, "c": 11.928}, "sites": [["Sr", "2a", 0, 0, 0], ["Mg", "2b", 0, 0.5, 0.2517], ["Au", "2a", 0, 0, 0.6017], ["Au", "2b", 0, 0.5, 0.7572], ["Ge", "2a", 0, 0, 0.3863]], "relaxed_in": "r²SCAN", "starting_structure": "a calculated one from the Alexandria database"}, "ground_state": {"method": "r²SCAN", "program": "dft", "energy_above_hull_meV_per_atom": 87, "magnetic_order": "none"}, "notes_on_the_results": {"notes": ["The parameters are for atoms at rest. Velocities are for the γ ray of 77.3 keV. The splitting has the sign of eQVzz, for the ground level's tabulated quadrupole moment Q of +547 mb (Stone, IAEA, INDC(NDS)-0833, 2021). A site's number counts its element's sites in the structure's order.", "At Au1 the isomer shift comes out as +4.85 mm/s.", "At Au2 the isomer shift comes out as +2.94 mm/s.", "By Löwdin's projections in the DFT code, Au1's d orbitals hold 9.72 electrons, and dxy + dx²−y² − (dxz + dyz)/2 − dz² is −0.01, with z along the axis of Vzz; Au2's d orbitals hold 9.69 electrons, and dxy + dx²−y² − (dxz + dyz)/2 − dz² is +0.03, with z along the axis of Vzz. These counts move charge from anions to cations, so they compare only between sites with like neighbours, and to about 0.03 electron. A positive imbalance makes Vzz more positive, but uneven p orbitals, which aren't counted, often outweigh it.", "The isomer shift is against a source in Pt, from the density at the nucleus by a straight line that is fitted to the measured shifts of 12 sites. It misses those by nearly a fifth of their range, so the shift isn't given as a value."]}, "run_times": {"this_property": ["r²SCAN single point with electric field gradients (5 atoms, 3,840 k-points): 3.6 min on 4 vCPUs (Intel Xeon).", "r²SCAN single point with electric field gradients on a coarser k-mesh as a check (5 atoms, 1,920 k-points): 29 s on 4 vCPUs (Intel Xeon).", "r²SCAN single point (5 atoms, 864 k-points): 40 s on 4 vCPUs (AMD EPYC).", "Together these used 19 vCPU-minutes."]}}